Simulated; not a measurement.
{"material": "monolayer GaTe on WSi₂(110)", "family": "contacts to monolayer semiconductors", "design": {"channel": "GaTe", "contact": "WSi2", "face": null}, "system": "monolayer GaTe on WSi₂(110)", "channel": "GaTe", "contact": "WSi₂", "contact_structure": "C11b", "contact_face": "(110)", "method": "One unstrained sheet on a slab of the contact, relaxed in r²SCAN+rVV10 by our DFT code, with 0.1 eV of Gaussian smearing, from a structure that the learned potential PET-MAD had chosen and relaxed. The Fermi level and the electrostatic potential are from r²SCAN+rVV10 single points in our DFT code. The work of separation is from r²SCAN+rVV10 single points on the whole and its two parts, in our DFT code. The free sheet's HSE06 band edges, from our DFT code, with corrections for spin–orbit coupling and the k-mesh from r²SCAN+rVV10 in VASP 6.6.1 (our patched build), are placed by the electrostatic potential at the sheet's innermost atoms. The values are the cells' weighted mean. The sheet can shift the work function even of this contact's underside, so that is taken from a single point on each bare slab, with the contact's atoms left in place, in r²SCAN+rVV10 in our DFT code. The change in the vacuum level is counted from that bare underside too, so it includes any change that the sheet makes by moving the contact's top atoms.", "check_against_measurements": {"summary": "Against published spectra of 18 monolayers on clean conductors (such as those of Bruix et al.), hole barriers were 0.20 eV off (root mean square, and 0.64 at worst), and the change from one channel to another 0.13 eV off, while three monolayer transistors' electron barriers (Xing et al. and Liu et al.) were 0.16 to 0.63 eV under the calculated ones. The change from one contact to another is much less sure: in those spectra it was 0.23 eV off, no better than predicting no change (0.20), and in devices, mostly of thicker flakes that were calculated as one sheet, it was 0.34 eV off against 0.42, a gain that rests on one laboratory's series, with only 5 of 14 large calculated changes measured at half their size or more. One more measured contact gave no result, as its relaxation didn't settle. A later comparison, with one spectrum each of MoSSe, WSSe, PtTe₂, phosphorene, arsenene and PbI₂ (such as that of Sakano et al.), was worse: their hole barriers were 0.38 eV off (0.73 for phosphorene), and a change of channel 0.41 eV, against 0.73 for predicting none. Beyond those, only the dichalcogenides of Mo and W, PtSe₂, InSe and GaSe were compared. The other properties, the metallic compounds and most of the other contacts weren't.", "properties": {"electron barrier": {"bar": "missed, with an error of 0.23 eV in a change of contact in spectra, against 0.20 for predicting no change, though it met the bar in devices and, over all the spectra, for a change of channel", "least_change_taken_as_resolved": "0.45 eV"}, "hole barrier": {"bar": "missed, with an error of 0.23 eV in a change of contact in spectra, against 0.20 for predicting no change, though it met the bar in devices and, over all the spectra, for a change of channel", "least_change_taken_as_resolved": "0.45 eV"}}, "failed": {"a barrier's change between two contacts, against spectra": "an error in a change of 0.23 eV, against a bar of 0.40 and 0.20 for predicting no change, though it beat that against devices"}}, "limits": "This is an ideal, clean and static contact to an undoped sheet, unlike a metal that is evaporated straight onto one. The free sheet's edges are moved rigidly, which leaves out the contact's screening of the gap and the mixing of their states. Barriers read from transistors can be far lower. Only pure Fe, Co and Ni have spin, and no charge density wave is looked for, though a contact's free top layer can relax into one. A thin slab's work function and the change in its vacuum level swing with its thickness, and the sheet can settle differently on each slab. Here the two slabs' changes are 0.04 eV apart (0.9% of the work function).", "caution": "Some of these results are doubtful; see the notes after them.", "definitions": "The electron barrier is the sheet's conduction edge less the Fermi level, and the hole barrier the Fermi level less its valence edge. The spacing is between the two facing planes of atoms. The work of separation parts the two without letting either relax.", "free_sheet": {"structure": "GaSe type", "lattice_A": [4.064, 4.064], "ionisation_energy_eV": 5.626, "electron_affinity_eV": 3.504}, "values": {"electron_barrier_eV": 0.459, "hole_barrier_eV": 1.663, "work_function_of_slab_underside_eV": 4.376, "vacuum_level_change_on_adding_sheet_eV": -0.402, "rigid_work_of_separation_J_per_m2": 0.896, "spacing_between_outer_planes_A": 2.733}, "cells": [{"contact_thickness": "4 planes", "contact_strains": [0.0238, 0.0164], "area_A2": 128.72, "weight": 0.5, "values": {"electron_barrier_eV": 0.471, "hole_barrier_eV": 1.652, "work_function_of_slab_underside_eV": 4.409, "vacuum_level_change_on_adding_sheet_eV": -0.422, "rigid_work_of_separation_J_per_m2": 0.862, "spacing_between_outer_planes_A": 2.734}, "largest_force_eV_per_A": 0.023, "structure_from_learned_potential": {"cell_A": [[12.192, 0.0, 0.0], [-6.096, 10.558, 0.0], [0.0, 0.0, 28.552]], "symbols": ["Ga", "Ga", "Te", "Te", "Ga", "Ga", "Te", "Te", "Ga", "Ga", "Te", "Te", "Ga", "Ga", "Te", "Te", "Ga", "Ga", "Te", "Te", "Ga", "Ga", "Te", "Te", "Ga", "Ga", "Te", "Te", "Ga", "Ga", "Te", "Te", "Ga", "Ga", "Te", "Te", "W", "W", "W", "W", "W", "W", "W", "Si", "Si", "Si", "Si", "Si", "Si", "Si", "Si", "Si", "Si", "Si", "Si", "Si", "Si", "W", "W", "W", "W", "W", "W", "W", "Si", "Si", "Si", "Si", "Si", "Si", "Si", "Si", "Si", "Si", "Si", "Si", "Si", "Si", "W", "W", "W", "W", "W", "W", "W", "Si", "Si", "Si", "Si", "Si", "Si", "Si", "Si", "Si", "Si", "Si", "Si", "Si", "Si", "W", "W", "W", "W", "W", "W", "W", "Si", "Si", "Si", "Si", "Si", "Si", "Si", "Si", "Si", "Si", "Si", "Si", "Si", "Si"], "positions_A": [[5.332, 3.662, 20.136], [5.481, 3.645, 17.675], [5.224, 6.054, 21.332], [5.228, 6.039, 16.456], [3.095, 7.154, 20.136], [3.018, 7.012, 17.676], [3.073, 9.461, 21.541], [2.801, 9.357, 16.423], [1.192, 10.85, 20.259], [1.145, 10.885, 17.835], [1.254, 13.183, 21.54], [1.589, 13.232, 16.434], [9.328, 3.892, 20.246], [9.474, 4.059, 17.813], [9.258, 6.206, 21.546], [9.333, 6.482, 16.437], [7.249, 7.341, 20.142], [7.176, 7.443, 17.681], [7.138, 9.603, 21.551], [6.928, 9.83, 16.443], [5.049, 10.676, 20.255], [4.828, 10.666, 17.825], [5.223, 13.085, 21.423], [5.231, 13.049, 16.754], [13.491, 3.584, 20.258], [13.579, 3.362, 17.831], [13.384, 5.93, 21.552], [13.268, 5.599, 16.447], [11.397, 7.158, 20.273], [11.47, 7.168, 17.851], [11.324, 9.58, 21.412], [11.316, 9.573, 16.749], [9.186, 10.724, 20.272], [9.168, 10.653, 17.85], [9.441, 13.05, 21.545], [9.656, 12.848, 16.437], [0.054, -0.037, 13.72], [4.302, 1.544, 13.723], [0.874, 4.58, 13.722], [-2.619, 7.483, 13.725], [8.653, 2.99, 13.726], [5.226, 6.032, 13.723], [1.797, 9.068, 13.726], [7.013, 7.986, 13.739], [-0.856, 9.508, 13.831], [1.7, 2.005, 13.746], [-1.744, 4.954, 13.775], [9.652, 0.521, 13.742], [6.04, 3.497, 13.714], [2.646, 6.557, 13.713], [7.802, 5.511, 13.732], [0.005, 7.11, 13.763], [-3.433, 10.055, 13.735], [-0.882, 2.555, 13.818], [4.418, 8.568, 13.732], [6.896, 0.99, 13.736], [3.436, 4.087, 13.761], [3.919, 9.804, 11.491], [2.177, 0.754, 11.491], [-1.306, 3.771, 11.491], [7.402, 6.787, 11.491], [6.531, 2.262, 11.491], [3.048, 5.279, 11.491], [-0.435, 8.296, 11.491], [4.793, 7.279, 11.53], [-3.044, 8.788, 11.53], [-0.432, 1.246, 11.53], [8.277, 4.263, 11.53], [1.31, 10.296, 11.53], [3.922, 2.754, 11.53], [0.439, 5.771, 11.53], [5.657, 4.787, 11.53], [-2.181, 6.295, 11.53], [6.527, 9.312, 11.53], [9.14, 1.77, 11.53], [2.173, 7.804, 11.53], [4.786, 0.262, 11.53], [1.302, 3.279, 11.53], [1.742, 9.05, 9.31], [0.0, 0.0, 9.31], [8.708, 3.017, 9.31], [5.225, 6.033, 9.31], [4.354, 1.508, 9.31], [0.871, 4.525, 9.31], [-2.612, 7.542, 9.31], [2.616, 6.525, 9.249], [6.97, 8.034, 9.249], [9.583, 0.492, 9.249], [6.1, 3.509, 9.249], [-0.867, 9.542, 9.249], [1.745, 2.0, 9.249], [-1.738, 5.017, 9.249], [3.48, 4.033, 9.249], [7.834, 5.541, 9.249], [4.35, 8.558, 9.249], [6.963, 1.016, 9.249], [-0.004, 7.05, 9.249], [-3.487, 10.066, 9.249], [-0.875, 2.525, 9.249], [-0.435, 8.296, 7.131], [3.919, 9.804, 7.131], [6.531, 2.262, 7.131], [3.048, 5.279, 7.131], [2.177, 0.754, 7.131], [-1.306, 3.771, 7.131], [7.402, 6.787, 7.131], [0.439, 5.771, 7.0], [4.793, 7.279, 7.0], [1.31, 10.296, 7.0], [3.922, 2.754, 7.0], [-3.044, 8.788, 7.0], [-0.432, 1.246, 7.0], [8.277, 4.263, 7.0], [1.302, 3.279, 7.0], [5.657, 4.787, 7.0], [2.173, 7.804, 7.0], [4.786, 0.262, 7.0], [-2.181, 6.295, 7.0], [6.527, 9.312, 7.0], [9.14, 1.77, 7.0]]}, "structure_after_dft": {"cell_A": [[12.192, 0.0, 0.0], [-6.096, 10.558, 0.0], [0.0, 0.0, 28.552]], "symbols": ["Ga", "Ga", "Te", "Te", "Ga", "Ga", "Te", "Te", "Ga", "Ga", "Te", "Te", "Ga", "Ga", "Te", "Te", "Ga", "Ga", "Te", "Te", "Ga", "Ga", "Te", "Te", "Ga", "Ga", "Te", "Te", "Ga", "Ga", "Te", "Te", "Ga", "Ga", "Te", "Te", "W", "W", "W", "W", "W", "W", "W", "Si", "Si", "Si", "Si", "Si", "Si", "Si", "Si", "Si", "Si", "Si", "Si", "Si", "Si", "W", "W", "W", "W", "W", "W", "W", "Si", "Si", "Si", "Si", "Si", "Si", "Si", "Si", "Si", "Si", "Si", "Si", "Si", "Si", "W", "W", "W", "W", "W", "W", "W", "Si", "Si", "Si", "Si", "Si", "Si", "Si", "Si", "Si", "Si", "Si", "Si", "Si", "Si", "W", "W", "W", "W", "W", "W", "W", "Si", "Si", "Si", "Si", "Si", "Si", "Si", "Si", "Si", "Si", "Si", "Si", "Si", "Si"], "positions_A": [[5.354, 3.677, 20.117], [5.5, 3.664, 17.663], [5.219, 6.051, 21.326], [5.22, 6.052, 16.485], [3.1, 7.151, 20.131], [3.026, 7.02, 17.674], [3.071, 9.458, 21.503], [2.772, 9.346, 16.391], [1.172, 10.833, 20.238], [1.148, 10.909, 17.802], [1.273, 13.179, 21.481], [1.598, 13.245, 16.416], [9.369, 3.872, 20.2], [9.502, 4.076, 17.762], [9.256, 6.186, 21.49], [9.302, 6.512, 16.419], [7.237, 7.322, 20.136], [7.158, 7.442, 17.683], [7.147, 9.596, 21.503], [6.941, 9.83, 16.444], [5.05, 10.667, 20.226], [4.8, 10.64, 17.787], [5.236, 13.068, 21.396], [5.25, 13.034, 16.727], [13.466, 3.594, 20.212], [13.598, 3.391, 17.778], [13.357, 5.944, 21.49], [13.239, 5.657, 16.45], [11.374, 7.206, 20.249], [11.435, 7.186, 17.821], [11.312, 9.597, 21.426], [11.296, 9.608, 16.728], [9.198, 10.728, 20.249], [9.144, 10.692, 17.817], [9.438, 13.075, 21.473], [9.671, 12.882, 16.409], [0.058, -0.043, 13.717], [4.294, 1.55, 13.721], [0.869, 4.593, 13.711], [-2.621, 7.479, 13.726], [8.642, 2.989, 13.717], [5.226, 6.036, 13.722], [1.801, 9.07, 13.723], [7.017, 7.98, 13.765], [-0.849, 9.47, 13.948], [1.68, 2.012, 13.754], [-1.758, 4.943, 13.792], [9.688, 0.528, 13.757], [6.03, 3.487, 13.734], [2.638, 6.549, 13.732], [7.794, 5.511, 13.747], [0.008, 7.118, 13.784], [-3.42, 10.056, 13.745], [-0.896, 2.594, 13.939], [4.425, 8.573, 13.74], [6.862, 0.984, 13.75], [3.424, 4.096, 13.78], [3.919, 9.804, 11.514], [2.177, 0.754, 11.514], [-1.306, 3.771, 11.514], [7.402, 6.787, 11.514], [6.531, 2.262, 11.514], [3.048, 5.279, 11.514], [-0.435, 8.296, 11.514], [4.793, 7.279, 11.545], [-3.044, 8.788, 11.545], [-0.432, 1.246, 11.545], [8.277, 4.263, 11.545], [1.31, 10.296, 11.545], [3.922, 2.754, 11.545], [0.439, 5.771, 11.545], [5.657, 4.787, 11.545], [-2.181, 6.295, 11.545], [6.527, 9.312, 11.545], [9.14, 1.77, 11.545], [2.173, 7.804, 11.545], [4.786, 0.262, 11.545], [1.302, 3.279, 11.545], [1.742, 9.05, 9.293], [0.0, 0.0, 9.293], [8.708, 3.017, 9.293], [5.225, 6.033, 9.293], [4.354, 1.508, 9.293], [0.871, 4.525, 9.293], [-2.612, 7.542, 9.293], [2.616, 6.525, 9.263], [6.97, 8.034, 9.263], [9.583, 0.492, 9.263], [6.1, 3.509, 9.263], [-0.867, 9.542, 9.263], [1.745, 2.0, 9.263], [-1.738, 5.017, 9.263], [3.48, 4.033, 9.263], [7.834, 5.541, 9.263], [4.35, 8.558, 9.263], [6.963, 1.016, 9.263], [-0.004, 7.05, 9.263], [-3.487, 10.066, 9.263], [-0.875, 2.525, 9.263], [-0.435, 8.296, 7.15], [3.919, 9.804, 7.15], [6.531, 2.262, 7.15], [3.048, 5.279, 7.15], [2.177, 0.754, 7.15], [-1.306, 3.771, 7.15], [7.402, 6.787, 7.15], [0.439, 5.771, 7.007], [4.793, 7.279, 7.007], [1.31, 10.296, 7.007], [3.922, 2.754, 7.007], [-3.044, 8.788, 7.007], [-0.432, 1.246, 7.007], [8.277, 4.263, 7.007], [1.302, 3.279, 7.007], [5.657, 4.787, 7.007], [2.173, 7.804, 7.007], [4.786, 0.262, 7.007], [-2.181, 6.295, 7.007], [6.527, 9.312, 7.007], [9.14, 1.77, 7.007]]}}, {"contact_thickness": "5 planes", "contact_strains": [0.0238, 0.0164], "area_A2": 128.72, "weight": 0.5, "values": {"electron_barrier_eV": 0.448, "hole_barrier_eV": 1.675, "work_function_of_slab_underside_eV": 4.343, "vacuum_level_change_on_adding_sheet_eV": -0.383, "rigid_work_of_separation_J_per_m2": 0.93, "spacing_between_outer_planes_A": 2.732}, "largest_force_eV_per_A": 0.025, "structure_from_learned_potential": {"cell_A": [[12.192, 0.0, 0.0], [-6.096, 10.558, 0.0], [0.0, 0.0, 30.814]], "symbols": ["Ga", "Ga", "Te", "Te", "Ga", "Ga", "Te", "Te", "Ga", "Ga", "Te", "Te", "Ga", "Ga", "Te", "Te", "Ga", "Ga", "Te", "Te", "Ga", "Ga", "Te", "Te", "Ga", "Ga", "Te", "Te", "Ga", "Ga", "Te", "Te", "Ga", "Ga", "Te", "Te", "W", "W", "W", "W", "W", "W", "W", "Si", "Si", "Si", "Si", "Si", "Si", "Si", "Si", "Si", "Si", "Si", "Si", "Si", "Si", "W", "W", "W", "W", "W", "W", "W", "Si", "Si", "Si", "Si", "Si", "Si", "Si", "Si", "Si", "Si", "Si", "Si", "Si", "Si", "W", "W", "W", "W", "W", "W", "W", "Si", "Si", "Si", "Si", "Si", "Si", "Si", "Si", "Si", "Si", "Si", "Si", "Si", "Si", "W", "W", "W", "W", "W", "W", "W", "Si", "Si", "Si", "Si", "Si", "Si", "Si", "Si", "Si", "Si", "Si", "Si", "Si", "Si", "W", "W", "W", "W", "W", "W", "W", "Si", "Si", "Si", "Si", "Si", "Si", "Si", "Si", "Si", "Si", "Si", "Si", "Si", "Si"], "positions_A": [[7.053, 5.641, 22.535], [7.118, 5.66, 20.114], [6.982, 8.063, 23.671], [6.968, 8.067, 19.015], [4.844, 9.204, 22.528], [4.812, 9.144, 20.106], [5.1, 11.531, 23.801], [5.304, 11.341, 18.695], [3.053, 12.626, 22.519], [3.136, 12.415, 20.092], [2.947, 14.972, 23.81], [2.82, 14.652, 18.706], [10.946, 5.642, 22.396], [10.863, 5.503, 19.936], [10.926, 7.944, 23.808], [10.647, 7.848, 18.681], [9.047, 9.332, 22.522], [8.995, 9.375, 20.096], [9.102, 11.667, 23.802], [9.433, 11.725, 18.694], [7.087, 12.706, 22.394], [7.228, 12.696, 19.932], [6.976, 15.097, 23.594], [6.975, 15.09, 18.71], [15.096, 5.824, 22.402], [15.018, 5.934, 19.942], [14.99, 8.085, 23.814], [14.768, 8.318, 18.698], [12.902, 9.159, 22.521], [12.674, 9.154, 20.091], [13.073, 11.57, 23.687], [13.074, 11.538, 19.022], [11.081, 12.932, 22.51], [11.219, 13.11, 20.078], [11.009, 15.247, 23.806], [11.08, 15.532, 18.696], [-0.049, 0.036, 15.971], [4.301, 1.483, 15.974], [0.872, 4.524, 15.972], [-2.559, 7.559, 15.973], [8.711, 3.07, 15.971], [5.22, 5.976, 15.973], [1.794, 9.013, 15.968], [6.983, 7.997, 16.098], [-0.799, 9.57, 16.004], [1.688, 1.988, 15.974], [-1.708, 5.047, 15.975], [9.538, 0.493, 16.008], [6.095, 3.445, 16.037], [2.66, 6.478, 15.999], [7.841, 5.602, 16.025], [0.063, 7.06, 15.993], [-3.554, 10.041, 15.999], [-0.918, 2.579, 16.022], [4.405, 8.55, 15.997], [6.955, 1.049, 16.086], [3.449, 4.004, 15.994], [3.919, 9.804, 13.743], [2.177, 0.754, 13.743], [-1.306, 3.771, 13.743], [7.402, 6.787, 13.743], [6.531, 2.262, 13.743], [3.048, 5.279, 13.743], [-0.435, 8.296, 13.743], [4.793, 7.279, 13.788], [-3.044, 8.788, 13.788], [-0.432, 1.246, 13.788], [8.277, 4.263, 13.788], [1.31, 10.296, 13.788], [3.922, 2.754, 13.788], [0.439, 5.771, 13.788], [5.657, 4.787, 13.788], [-2.181, 6.295, 13.788], [6.527, 9.312, 13.788], [9.14, 1.77, 13.788], [2.173, 7.804, 13.788], [4.786, 0.262, 13.788], [1.302, 3.279, 13.788], [1.742, 9.05, 11.534], [0.0, 0.0, 11.534], [8.708, 3.017, 11.534], [5.225, 6.033, 11.534], [4.354, 1.508, 11.534], [0.871, 4.525, 11.534], [-2.612, 7.542, 11.534], [2.616, 6.525, 11.518], [6.97, 8.034, 11.518], [9.583, 0.492, 11.518], [6.1, 3.509, 11.518], [-0.867, 9.542, 11.518], [1.745, 2.0, 11.518], [-1.738, 5.017, 11.518], [3.48, 4.033, 11.518], [7.834, 5.541, 11.518], [4.35, 8.558, 11.518], [6.963, 1.016, 11.518], [-0.004, 7.05, 11.518], [-3.487, 10.066, 11.518], [-0.875, 2.525, 11.518], [-0.435, 8.296, 9.316], [3.919, 9.804, 9.316], [6.531, 2.262, 9.316], [3.048, 5.279, 9.316], [2.177, 0.754, 9.316], [-1.306, 3.771, 9.316], [7.402, 6.787, 9.316], [0.439, 5.771, 9.258], [4.793, 7.279, 9.258], [1.31, 10.296, 9.258], [3.922, 2.754, 9.258], [-3.044, 8.788, 9.258], [-0.432, 1.246, 9.258], [8.277, 4.263, 9.258], [1.302, 3.279, 9.258], [5.657, 4.787, 9.258], [2.173, 7.804, 9.258], [4.786, 0.262, 9.258], [-2.181, 6.295, 9.258], [6.527, 9.312, 9.258], [9.14, 1.77, 9.258], [-2.612, 7.542, 7.142], [1.742, 9.05, 7.142], [4.354, 1.508, 7.142], [0.871, 4.525, 7.142], [0.0, 0.0, 7.142], [8.708, 3.017, 7.142], [5.225, 6.033, 7.142], [-1.738, 5.017, 7.0], [2.616, 6.525, 7.0], [-0.867, 9.542, 7.0], [1.745, 2.0, 7.0], [6.97, 8.034, 7.0], [9.583, 0.492, 7.0], [6.1, 3.509, 7.0], [-0.875, 2.525, 7.0], [3.48, 4.033, 7.0], [-0.004, 7.05, 7.0], [-3.487, 10.066, 7.0], [7.834, 5.541, 7.0], [4.35, 8.558, 7.0], [6.963, 1.016, 7.0]]}, "structure_after_dft": {"cell_A": [[12.192, 0.0, 0.0], [-6.096, 10.558, 0.0], [0.0, 0.0, 30.814]], "symbols": ["Ga", "Ga", "Te", "Te", "Ga", "Ga", "Te", "Te", "Ga", "Ga", "Te", "Te", "Ga", "Ga", "Te", "Te", "Ga", "Ga", "Te", "Te", "Ga", "Ga", "Te", "Te", "Ga", "Ga", "Te", "Te", "Ga", "Ga", "Te", "Te", "Ga", "Ga", "Te", "Te", "W", "W", "W", "W", "W", "W", "W", "Si", "Si", "Si", "Si", "Si", "Si", "Si", "Si", "Si", "Si", "Si", "Si", "Si", "Si", "W", "W", "W", "W", "W", "W", "W", "Si", "Si", "Si", "Si", "Si", "Si", "Si", "Si", "Si", "Si", "Si", "Si", "Si", "Si", "W", "W", "W", "W", "W", "W", "W", "Si", "Si", "Si", "Si", "Si", "Si", "Si", "Si", "Si", "Si", "Si", "Si", "Si", "Si", "W", "W", "W", "W", "W", "W", "W", "Si", "Si", "Si", "Si", "Si", "Si", "Si", "Si", "Si", "Si", "Si", "Si", "Si", "Si", "W", "W", "W", "W", "W", "W", "W", "Si", "Si", "Si", "Si", "Si", "Si", "Si", "Si", "Si", "Si", "Si", "Si", "Si", "Si"], "positions_A": [[7.025, 5.681, 22.488], [7.094, 5.683, 20.06], [6.963, 8.072, 23.67], [6.946, 8.104, 18.974], [4.848, 9.205, 22.5], [4.79, 9.172, 20.068], [5.092, 11.551, 23.725], [5.331, 11.361, 18.666], [3.023, 12.623, 22.462], [3.158, 12.424, 20.026], [2.91, 14.978, 23.733], [2.794, 14.686, 18.7], [10.941, 5.625, 22.377], [10.864, 5.502, 19.92], [10.912, 7.933, 23.747], [10.599, 7.828, 18.648], [9.014, 9.316, 22.489], [8.988, 9.404, 20.054], [9.116, 11.66, 23.736], [9.458, 11.74, 18.678], [7.102, 12.713, 22.369], [7.256, 12.708, 19.914], [6.964, 15.089, 23.574], [6.965, 15.095, 18.736], [15.077, 5.804, 22.384], [14.996, 5.934, 19.931], [14.987, 8.076, 23.752], [14.772, 8.323, 18.699], [12.891, 9.151, 22.475], [12.625, 9.129, 20.038], [13.079, 11.548, 23.652], [13.097, 11.515, 18.978], [11.116, 12.909, 22.449], [11.271, 13.136, 20.013], [11.002, 15.227, 23.736], [11.05, 15.579, 18.665], [-0.059, 0.046, 15.979], [4.288, 1.48, 15.976], [0.87, 4.527, 15.977], [-2.551, 7.563, 15.981], [8.707, 3.086, 15.969], [5.217, 5.972, 15.983], [1.8, 9.004, 15.975], [6.988, 7.966, 16.199], [-0.765, 9.576, 16.012], [1.682, 1.977, 15.992], [-1.716, 5.043, 15.99], [9.52, 0.501, 16.009], [6.082, 3.434, 16.046], [2.662, 6.474, 16.017], [7.844, 5.61, 16.037], [0.066, 7.065, 15.997], [-3.583, 10.04, 16.006], [-0.926, 2.584, 16.026], [4.413, 8.552, 16.001], [6.944, 1.083, 16.191], [3.442, 4.004, 16.001], [3.919, 9.804, 13.765], [2.177, 0.754, 13.765], [-1.306, 3.771, 13.765], [7.402, 6.787, 13.765], [6.531, 2.262, 13.765], [3.048, 5.279, 13.765], [-0.435, 8.296, 13.765], [4.793, 7.279, 13.804], [-3.044, 8.788, 13.804], [-0.432, 1.246, 13.804], [8.277, 4.263, 13.804], [1.31, 10.296, 13.804], [3.922, 2.754, 13.804], [0.439, 5.771, 13.804], [5.657, 4.787, 13.804], [-2.181, 6.295, 13.804], [6.527, 9.312, 13.804], [9.14, 1.77, 13.804], [2.173, 7.804, 13.804], [4.786, 0.262, 13.804], [1.302, 3.279, 13.804], [1.742, 9.05, 11.537], [0.0, 0.0, 11.537], [8.708, 3.017, 11.537], [5.225, 6.033, 11.537], [4.354, 1.508, 11.537], [0.871, 4.525, 11.537], [-2.612, 7.542, 11.537], [2.616, 6.525, 11.532], [6.97, 8.034, 11.532], [9.583, 0.492, 11.532], [6.1, 3.509, 11.532], [-0.867, 9.542, 11.532], [1.745, 2.0, 11.532], [-1.738, 5.017, 11.532], [3.48, 4.033, 11.532], [7.834, 5.541, 11.532], [4.35, 8.558, 11.532], [6.963, 1.016, 11.532], [-0.004, 7.05, 11.532], [-3.487, 10.066, 11.532], [-0.875, 2.525, 11.532], [-0.435, 8.296, 9.301], [3.919, 9.804, 9.301], [6.531, 2.262, 9.301], [3.048, 5.279, 9.301], [2.177, 0.754, 9.301], [-1.306, 3.771, 9.301], [7.402, 6.787, 9.301], [0.439, 5.771, 9.27], [4.793, 7.279, 9.27], [1.31, 10.296, 9.27], [3.922, 2.754, 9.27], [-3.044, 8.788, 9.27], [-0.432, 1.246, 9.27], [8.277, 4.263, 9.27], [1.302, 3.279, 9.27], [5.657, 4.787, 9.27], [2.173, 7.804, 9.27], [4.786, 0.262, 9.27], [-2.181, 6.295, 9.27], [6.527, 9.312, 9.27], [9.14, 1.77, 9.27], [-2.612, 7.542, 7.16], [1.742, 9.05, 7.16], [4.354, 1.508, 7.16], [0.871, 4.525, 7.16], [0.0, 0.0, 7.16], [8.708, 3.017, 7.16], [5.225, 6.033, 7.16], [-1.738, 5.017, 7.012], [2.616, 6.525, 7.012], [-0.867, 9.542, 7.012], [1.745, 2.0, 7.012], [6.97, 8.034, 7.012], [9.583, 0.492, 7.012], [6.1, 3.509, 7.012], [-0.875, 2.525, 7.012], [3.48, 4.033, 7.012], [-0.004, 7.05, 7.012], [-3.487, 10.066, 7.012], [7.834, 5.541, 7.012], [4.35, 8.558, 7.012], [6.963, 1.016, 7.012]]}}], "notes_on_the_results": {"notes": ["some of the sheet's atoms lie about a bond's length from the contact's, so mixed states may lie in its gap"]}, "run_times": ["starting structure from the learned potential PET-MAD, 2 runs (120 to 141 atoms): 76 to 78 s each on 16 vCPUs (AMD EPYC, Intel Xeon).", "r²SCAN+rVV10 relaxation in our DFT code, 2 runs (120 to 141 atoms): 227 to 326 s each on 60 vCPUs (AMD EPYC).", "r²SCAN+rVV10 single point in our DFT code, 2 runs (120 to 141 atoms): 233 to 407 s each on 60 vCPUs (AMD EPYC, Intel Xeon).", "r²SCAN+rVV10 single points on the whole and its two parts in our DFT code, 2 runs (120 to 141 atoms): 188 to 206 s each on 60 vCPUs (AMD EPYC, Intel Xeon).", "single point in r²SCAN+rVV10, in our DFT code, 2 runs (84 to 105 atoms): 81 to 122 s each on 16 vCPUs (AMD EPYC)."]}